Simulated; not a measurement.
{"formula": "MnFe3O5", "space_group": "Cmcm", "property": "surface energy and band edges", "of": {"face": "(0 0 1)", "terminations": ["MnO, with O at 1.37 Å beneath it as cut", "O, with Fe at 0.36 Å beneath it as cut"]}, "method": {"name": "r²SCAN+U (U = 1.7 eV on Mn and 2.5 eV on Fe) on a slab, with HSE06 for the band edges that are marked so", "program": "dft", "known_error": "Magnets with a gap are untested, and on ten faces of other crystals ionisation energies were on average 0.8 eV too low in r²SCAN and 0.4 eV off in HSE06, and up to 1.7 and 1.1 too low. No slab in those tests had a U."}, "notes": ["Those differ slightly, which adds to the error of any difference between the runs, and can by itself fail a check.", "The slab was started in the crystal's magnetic order, and no other was tried at the face.", "The band edges are the crystal's own, and leave out the face's states in the gap, which either side may hold.", "The moments are sizes, for each element's outermost atoms, however deep those lie. Each is within a sphere whose radius is about 0.4 of its atom's shortest bond, so a change in that bond at the face changes the value by that alone.", "The cut breaks 13.6 Mn–O (2.26 to 2.34 Å) and 6.8 Fe–O (1.96 Å) bonds per nm², besides 6.8 Mn–O (2.89 Å) contacts, for the two new faces together.", "The slab's two sides differ, so its energy and stress are their means, and any pair of numbers is in the order of the terminations.", "In the slab's middle, the orbitals that have a U started from the crystal's own filling. Near its faces they went on from a thinner slab's, which had started from that too. The free atoms were slightly shaken. The outer ions' other fillings weren't searched, and one may lie lower.", "The slab is bare and stoichiometric. A learned potential (PET-OMat) chose its cut and starting positions, from which r²SCAN+U relaxed it, with its middle held. A reconstruction may have been missed.", "The remaining notes are on the crystal's structure and ground state.", "In our tests on oxides, the gap in r²SCAN with a U missed measured ones by 0.5 eV on average, and was about as often too wide as too narrow.", "r²SCAN+U can choose the wrong magnetic order, or give one to a crystal that really has none."], "caution": "Some of these results are doubtful; see the notes after them.", "structure": {"cell": {"a": 2.947, "b": 9.951, "c": 12.567}, "sites": [["Mn", "4c", 0, 0.4868, 0.25], ["Fe", "4a", 0, 0, 0], ["Fe", "8f", 0, 0.2622, 0.6127], ["O", "4c", 0, 0.8319, 0.25], ["O", "8f", 0, 0.0983, 0.1411], ["O", "8f", 0, 0.3501, 0.0475]], "relaxed_in": "r²SCAN+U (U = 1.7 eV on Mn and 2.5 eV on Fe)", "starting_structure": "a calculated one from the Open Quantum Materials Database", "slab": {"atoms": 72, "thickness_A": 25.1, "surface_cell": {"a": 5.18, "b": 5.89, "gamma": 73.9}}}, "values": {"mean_surface_energy_J_per_m2": 1.16, "ionisation_energy_eV": [4.96, 5.4], "electron_affinity_eV": [3.7, 4.13], "ionisation_energy_hse06_eV": [5.12, 5.49], "electron_affinity_hse06_eV": [3.4, 3.78], "filled_surface_states_above_valence_top_eV": 0.32, "mean_tensile_surface_stress_averaged_over_directions_N_per_m": -1.7, "outer_atoms_move_out_from_slab_middle_A": [{"Mn": -0.37, "O": -0.07}, {"O": -0.03}], "moment_within_spheres_of_topmost_atoms_μB": [{"Mn": 3.88, "Fe": 3.76}, {"Mn": 4.15, "Fe": 3.78}], "their_moment_within_spheres_in_the_crystal_μB": [{"Mn": 4.15, "Fe": 3.91}, {"Mn": 4.15, "Fe": 3.91}]}, "ground_state": {"method": "r²SCAN+U", "program": "dft", "energy_above_hull_meV_per_atom": 52, "magnetic_order": "antiferromagnetic", "kind_of_order_is_decided_in_this_method": false}, "notes_on_the_results": {"notes": ["In HSE06 the crystal and the slab may have their open shells in different states, so its band edges are less sure.", "The remaining notes are on the crystal's structure and ground state.", "The lowest calculated mixture of competing phases rests on the fitted energy of Fe, with which that metal's compounds are usually off by 0.1 eV for each of its atoms, and seldom by over 0.3. Alloys and other metal-rich compounds of Fe are left out in r²SCAN+U, and one of them might lower the mixture.", "The magnetic order is undecided, since the lowest states are too close to rank with confidence.", "The gap depends on the order: in r²SCAN+U and on the same k-points, another state, with a net moment of 1.0 μB per formula unit, has a gap that is 0.69 eV narrower.", "In its magnetic order, a distortion strains the crystal by up to 0.3% and shifts atoms by up to 0.04 Å, which is averaged out in the structure that is given."]}, "run_times": {"this_property": ["The learned potential PET-OMat, first guess at the structure, which DFT may not use (36 atoms): 10 s on 4 vCPUs (AMD EPYC).", "The learned potential PET-OMat, screening and relaxations of candidate slabs, 7 runs: from 14 s (at most 96 atoms) to 12 min (at most 193 atoms, 12 faces) on 16 vCPUs, summing to 29 min.", "r²SCAN+U relaxation in a fixed cell, 10 runs (spin-polarised): from 73 s (36 atoms, 32 k-points, 6 steps) to 35 min (180 atoms, 3 k-points, cell with vacuum, 9 steps) on 16 vCPUs (AMD EPYC), summing to 82 min.", "r²SCAN+U relaxation in a fixed cell, 2 runs (spin-polarised, cell with vacuum): 19 min (180 atoms, 3 k-points, 9 steps) and 33 min (288 atoms, 4 k-points, 10 steps) on 32 vCPUs (AMD EPYC).", "r²SCAN+U single point, 15 runs (spin-polarised): from 17 s (36 atoms, 36 k-points) to 13 min (180 atoms, 10 k-points, cell with vacuum) on 16 vCPUs (AMD EPYC), summing to 54 min.", "r²SCAN+U single point (288 atoms, 10 k-points, spin-polarised, cell with vacuum): 18 min on 32 vCPUs (AMD EPYC).", "r²SCAN+U single point with band energies, 3 runs (spin-polarised): from 11 s (36 atoms, 20 k-points, bands at 1 k-point) to 22 min (180 atoms, 15 k-points, bands at 17 k-points, cell with vacuum) on 16 vCPUs (AMD EPYC), summing to 29 min.", "r²SCAN+U single point with band energies (288 atoms, 10 k-points, bands at 11 k-points, spin-polarised, cell with vacuum): 32 min on 32 vCPUs (AMD EPYC).", "HSE06 single point with band energies (36 atoms, 20 k-points, bands at 3 k-points, spin-polarised): 1.8 min on 16 vCPUs (AMD EPYC).", "PBEsol+U single point (36 atoms, 10 k-points, spin-polarised): 9 s on 16 vCPUs (Intel Xeon).", "PBEsol+U single point (36 atoms, 10 k-points, spin-polarised): 32 s on 4 vCPUs (Intel Xeon 6975P-C).", "PBEsol+U search for the lowest filling of the orbitals (36 atoms, 10 k-points, spin-polarised, light settings): 92 s on 4 vCPUs (AMD EPYC 9R45).", "HSE06 single point with band energies (36 atoms, 20 k-points, bands at 3 k-points, spin-polarised): 14 min on 16 vCPUs (Intel Xeon).", "HSE06 single point, with its SCF unconverged (108 atoms, 6 k-points, spin-polarised, cell with vacuum): 86 min on 32 vCPUs (Intel Xeon).", "HSE06 single point, with its SCF unconverged (36 atoms, 12 k-points, spin-polarised, cell with vacuum): 4.2 min on 16 vCPUs (AMD EPYC).", "HSE06 single point (108 atoms, 6 k-points, spin-polarised, cell with vacuum): 8.9 h on 32 vCPUs (Intel Xeon).", "HSE06 single point (36 atoms, 12 k-points, spin-polarised, cell with vacuum): 49 min on 16 vCPUs (AMD EPYC).", "Together these used 456 vCPU-hours.", "These runs were for 4 cuts of its faces together."]}}